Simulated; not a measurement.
{"material": "HfOs on β-Ga₂O₃(001)", "family": "contacts to zinc oxide and gallium oxide", "design": {"semiconductor": "beta-Ga2O3", "face": "(001)", "contact": "HfOs"}, "name": "HfOs on β-Ga₂O₃(001)", "semiconductor": "beta-Ga2O3", "semiconductor_face": "(001)", "contact": "HfOs", "contact_structure": "relaxed from COD 1523505", "contact_space_group": "Pm-3m", "spin": "none, so any magnetic order is left out", "terminating_element": null, "segregated_element": null, "method": "Periodic cells of alternating semiconductor and contact, each with two interfaces and its own orientation of the contact, which takes the strain. The learned potential PET-MAD chose each cell's endings and arrangement. The DFT code then relaxed all but the semiconductor's middle in r²SCAN (PAW, 480 eV). A barrier joins r²SCAN's Fermi level to the bulk's HSE06 band edges through the electrostatic potential in that middle. It and the interface energy are means of the cell's two interfaces. The interface energy is against the bulk semiconductor and the strained contact, whose strain energy is the learned potential's, at the chemical potentials given, which are in the middle of any range that is left free, and against the pure element for any added atoms. That with no reservoir has each cell at the potentials that favour it least, of those that the two crystals allow. A relaxation has settled once its forces are under 0.12 eV/Å and the next step promises under 0.03 eV, or once they are under 0.35 eV/Å and two steps have gained under 0.03 eV.", "check_against_measurements": {"summary": "This method failed its comparison with measurements on such contacts. Against published electron barriers of 28 contacts on ZnO and β-Ga₂O₃, it was 0.57 eV off (root mean square), and 0.28 eV too low on average. The difference between two contacts was 0.75 eV off, which is worse than the 0.25 eV of predicting none, as it makes barriers vary with the metal far more than measured ones do. Compounds and interface energies are unchecked. That comparison came before the search was made to favour stoichiometric faces, and a rerun of most of its cases was still worse than predicting none. The calculated gaps of ZnO and β-Ga₂O₃ are only 2.50 and 4.19 eV, against a measured 3.35 (as quoted in Allen's thesis, University of Canterbury, 2008) and 4.88 (as quoted by Mock et al., Physical Review B 96, 245205, 2017), so hole barriers are probably too low. So these values are this method's, and aren't known to be a real contact's.", "properties": {}}, "notes": ["every interface is clean and at 0 K; the search lets the outer 3 to 4 Å of each crystal mix, which for a reactive metal can take up most or all of the contact, as that may be only 11 Å thick", "the search is short and can miss the lowest arrangement, and the barriers have no image lowering or band bending", "the k-mesh is shifted to leave out the zone's centre, so states at a band's very edge aren't sampled; a negative barrier means that the Fermi level lies in the band, and its size is rough", "in choosing the cells, any more or less O than a stoichiometric face has was priced at whichever end of the semiconductor's range of chemical potentials favours it least"], "caution": "Some of these results are doubtful; see the notes after them.", "electron_barrier_eV": 0.37, "hole_barrier_eV": 3.82, "hse06_band_gap_eV": 4.19, "interface_energy_J_per_m2": -1.74, "interface_energy_with_no_reservoir_J_per_m2": 0.92, "values_are": "means over the cells", "cells_without_a_result": 0, "barrier_standard_error_eV": 0.68, "barrier_standard_error_is": "from the difference between a cell's two interfaces", "chemical_potentials_against_the_elements_eV": {"Ga": -2.61, "O": -1.74, "Hf": -0.77, "Os": -0.77}, "cells": [{"contact_face": "(110)", "contact_strains_percent": [-0.7, -5.6], "area_angstrom2": 55.9, "formula": "Ga48Hf24O80Os18", "electron_barrier_eV": 0.37, "hole_barrier_eV": 3.82, "interface_energy_J_per_m2": -1.74, "rough_electron_barriers_at_the_semiconductors_upper_and_lower_faces_from_the_field_in_its_middle_eV": [-0.31, 1.04], "k_mesh": [4, 4, 1], "largest_force_eV_per_angstrom": 0.096, "relaxation_settled": true, "thickest_mixed_layer_angstrom": 0.5, "contact_atoms": 42, "contact_atoms_over_3.6_angstrom_from_the_semiconductors": 20, "structure_from_the_learned_potential": {"lattice_angstrom": [[4.557, 6.128, 0.0], [-4.557, 6.128, 0.0], [-0.966, 2.613, 36.934]], "species": ["Os", "Os", "Hf", "Os", "Hf", "Os", "Hf", "Hf", "O", "O", "Os", "Hf", "Hf", "Hf", "Hf", "O", "O", "O", "O", "O", "Ga", "O", "O", "Ga", "O", "Ga", "Ga", "Ga", "Ga", "O", "O", "O", "O", "O", "O", "Ga", "Ga", "Ga", "O", "O", "O", "Ga", "Ga", "Ga", "O", "O", "O", "O", "O", "O", "Ga", "Ga", "Ga", "O", "O", "O", "Ga", "Ga", "Ga", "O", "O", "O", "O", "O", "O", "Ga", "Ga", "Ga", "O", "O", "O", "Ga", "Ga", "Ga", "O", "O", "O", "O", "O", "O", "Ga", "Ga", "Ga", "O", "O", "O", "Ga", "Ga", "Ga", "O", "O", "O", "O", "O", "O", "Ga", "Ga", "Ga", "O", "O", "O", "Ga", "Ga", "Ga", "O", "O", "O", "O", "O", "O", "Ga", "Ga", "Ga", "O", "O", "O", "Ga", "Ga", "Ga", "O", "O", "O", "O", "O", "O", "Ga", "Ga", "Ga", "O", "Ga", "Ga", "O", "O", "Ga", "O", "O", "O", "O", "O", "O", "Hf", "Hf", "Hf", "Hf", "Os", "O", "Hf", "Hf", "Os", "Hf", "Os", "Os", "Os", "Hf", "Os", "Os", "Os", "Os", "Hf", "Hf", "Hf", "Hf", "Os", "Os", "Os", "Os", "Hf", "Hf", "Hf", "Hf"], "cartesian_positions_angstrom": [[0.973, 3.516, -14.992], [1.026, 6.62, -14.98], [-1.3, 5.089, -14.962], [0.965, 9.653, -14.968], [-1.303, 8.106, -14.866], [-3.659, 6.587, -14.94], [-1.321, 2.067, -14.828], [3.242, 5.035, -14.859], [-1.266, 5.209, -12.913], [-1.34, 7.974, -12.787], [3.135, 6.588, -12.674], [1.219, 1.943, -12.594], [0.698, 8.139, -12.51], [0.717, 5.119, -12.637], [-3.232, 5.005, -12.562], [0.06, 9.906, -11.595], [1.44, 3.654, -11.517], [-3.07, 6.427, -10.982], [0.148, 6.328, -10.932], [3.062, 6.196, -10.724], [-1.582, 3.308, -10.584], [1.471, 8.371, -9.982], [-0.106, 2.281, -9.896], [-0.044, 9.399, -9.833], [-1.536, 8.36, -9.78], [1.458, 3.188, -9.723], [-1.466, 6.456, -9.698], [1.552, 6.535, -9.509], [-0.031, 0.433, -9.508], [-1.532, 4.678, -8.993], [-0.007, 10.854, -8.777], [1.53, 4.704, -8.758], [-3.065, 6.745, -8.19], [0.008, 6.726, -8.175], [3.024, 6.733, -8.107], [-3.02, 4.867, -7.453], [-0.015, 4.874, -7.424], [3.036, 4.895, -7.309], [1.498, 9.067, -7.217], [0.027, 2.946, -7.19], [-1.523, 9.068, -7.145], [3.038, 8.119, -6.836], [-0.002, 8.049, -6.816], [-3.036, 8.038, -6.804], [-1.526, 5.194, -6.298], [0.027, 11.357, -6.256], [1.494, 5.242, -6.247], [3.038, 7.648, -5.07], [-0.002, 7.609, -5.053], [-3.036, 7.6, -5.047], [-1.519, 4.751, -4.484], [0.0, 10.878, -4.484], [1.519, 4.751, -4.484], [-1.519, 9.885, -4.196], [0.0, 3.757, -4.196], [1.519, 9.885, -4.196], [-1.519, 7.976, -3.866], [0.0, 1.848, -3.866], [1.519, 7.976, -3.866], [-1.519, 6.085, -3.178], [0.0, 12.213, -3.178], [1.519, 6.085, -3.178], [3.038, 8.141, -2.462], [0.0, 8.141, -2.462], [-3.038, 8.141, -2.462], [3.038, 6.251, -1.775], [0.0, 6.251, -1.775], [-3.038, 6.251, -1.775], [3.038, 4.341, -1.445], [0.0, 4.341, -1.445], [-3.038, 4.341, -1.445], [-1.519, 3.348, -1.156], [0.0, 9.476, -1.156], [1.519, 3.348, -1.156], [-1.519, 6.604, -0.616], [0.0, 0.476, -0.616], [1.519, 6.604, -0.616], [-1.519, 2.88, 0.616], [0.0, 9.008, 0.616], [1.519, 2.88, 0.616], [-1.519, 6.136, 1.156], [0.0, 0.008, 1.156], [1.519, 6.136, 1.156], [3.038, 5.143, 1.445], [0.0, 5.143, 1.445], [-3.038, 5.143, 1.445], [-1.519, 9.361, 1.775], [0.0, 3.233, 1.775], [1.519, 9.361, 1.775], [-1.519, 7.471, 2.462], [0.0, 1.343, 2.462], [1.519, 7.471, 2.462], [-1.519, 3.399, 3.178], [0.0, 9.527, 3.178], [1.519, 3.399, 3.178], [3.038, 7.636, 3.866], [0.0, 7.636, 3.866], [-3.038, 7.636, 3.866], [3.038, 5.727, 4.196], [0.0, 5.727, 4.196], [-3.038, 5.727, 4.196], [-1.519, 4.734, 4.484], [0.0, 10.861, 4.484], [1.519, 4.734, 4.484], [-1.52, 8.006, 5.067], [0.0, 1.839, 5.077], [1.521, 8.006, 5.067], [-1.535, 4.248, 6.259], [0.0, 10.42, 6.308], [1.533, 4.248, 6.258], [-1.518, 7.567, 6.823], [1.521, 7.568, 6.823], [0.002, 1.383, 6.834], [0.002, 6.544, 7.158], [3.024, 6.548, 7.252], [-3.022, 6.548, 7.252], [-0.0, 4.599, 7.328], [-3.034, 4.605, 7.414], [3.033, 4.604, 7.41], [0.003, 2.752, 8.132], [1.546, 8.88, 8.205], [-1.543, 8.882, 8.201], [-1.523, 4.796, 8.778], [1.528, 4.795, 8.777], [0.005, 10.924, 8.98], [1.494, 2.969, 9.55], [-1.486, 2.97, 9.548], [0.003, 9.146, 9.743], [0.004, 7.249, 9.776], [-1.512, 6.254, 9.831], [1.523, 6.258, 9.822], [3.091, 7.218, 10.036], [-3.08, 7.216, 10.046], [4.56, 6.137, 10.269], [0.002, 3.349, 10.708], [1.606, 9.277, 10.949], [-1.597, 9.279, 10.943], [-1.592, 5.833, 11.613], [1.604, 5.841, 11.605], [-0.001, 11.348, 11.903], [-2.033, 7.646, 12.616], [2.662, 4.56, 12.651], [-2.678, 4.566, 12.648], [2.027, 7.645, 12.616], [0.026, 3.082, 12.7], [0.002, 7.794, 12.756], [0.004, 1.498, 14.82], [0.002, 4.649, 14.884], [-2.305, 9.216, 14.957], [0.001, 7.724, 14.871], [-2.291, 6.148, 14.982], [2.294, 6.148, 14.981], [-2.248, 3.09, 14.952], [-0.001, 10.747, 15.176], [0.001, 6.165, 17.277], [0.0, 9.21, 17.317], [-4.557, 6.149, 17.33], [0.002, 3.08, 17.25], [-2.286, 7.684, 17.291], [2.243, 4.622, 17.354], [2.29, 7.684, 17.286], [-2.24, 4.619, 17.348], [-2.277, 6.159, 19.646], [-2.279, 9.218, 19.654], [2.279, 6.15, 19.658], [-2.277, 3.087, 19.681], [-0.014, 1.563, 19.644], [-0.007, 4.62, 19.668], [0.019, 7.683, 19.63], [0.009, 10.753, 19.672]]}, "structure_relaxed_in_r2scan": {"lattice_angstrom": [[4.557, 6.128, 0.0], [-4.557, 6.128, 0.0], [-0.961, 2.569, 37.159]], "species": ["Os", "Os", "Hf", "Os", "Hf", "Os", "Hf", "Hf", "O", "O", "Os", "Hf", "Hf", "Hf", "Hf", "O", "O", "O", "O", "O", "Ga", "O", "O", "Ga", "O", "Ga", "Ga", "Ga", "Ga", "O", "O", "O", "O", "O", "O", "Ga", "Ga", "Ga", "O", "O", "O", "Ga", "Ga", "Ga", "O", "O", "O", "O", "O", "O", "Ga", "Ga", "Ga", "O", "O", "O", "Ga", "Ga", "Ga", "O", "O", "O", "O", "O", "O", "Ga", "Ga", "Ga", "O", "O", "O", "Ga", "Ga", "Ga", "O", "O", "O", "O", "O", "O", "Ga", "Ga", "Ga", "O", "O", "O", "Ga", "Ga", "Ga", "O", "O", "O", "O", "O", "O", "Ga", "Ga", "Ga", "O", "O", "O", "Ga", "Ga", "Ga", "O", "O", "O", "O", "O", "O", "Ga", "Ga", "Ga", "O", "O", "O", "Ga", "Ga", "Ga", "O", "O", "O", "O", "O", "O", "Ga", "Ga", "Ga", "O", "Ga", "Ga", "O", "O", "Ga", "O", "O", "O", "O", "O", "O", "Hf", "Hf", "Hf", "Hf", "Os", "O", "Hf", "Hf", "Os", "Hf", "Os", "Os", "Os", "Hf", "Os", "Os", "Os", "Os", "Hf", "Hf", "Hf", "Hf", "Os", "Os", "Os", "Os", "Hf", "Hf", "Hf", "Hf"], "cartesian_positions_angstrom": [[0.927, 3.604, -15.109], [0.957, 6.672, -15.142], [-1.346, 5.165, -15.016], [0.929, 9.742, -15.109], [-1.333, 8.178, -15.092], [-3.672, 6.659, -15.103], [-1.354, 2.122, -15.022], [3.195, 5.111, -14.906], [-1.338, 5.322, -12.976], [-1.356, 8.136, -12.989], [3.034, 6.737, -12.785], [1.206, 2.202, -12.878], [0.713, 8.348, -12.861], [0.628, 5.3, -12.55], [-3.288, 5.234, -12.533], [0.175, 9.943, -11.64], [1.397, 3.746, -11.573], [-3.046, 6.323, -10.824], [0.096, 6.24, -10.786], [3.066, 6.256, -10.747], [-1.55, 3.253, -10.539], [1.529, 8.403, -9.802], [-0.058, 2.288, -9.804], [0.006, 9.382, -9.9], [-1.511, 8.376, -9.815], [1.495, 3.21, -9.815], [-1.473, 6.456, -9.611], [1.574, 6.544, -9.519], [-0.019, 0.422, -9.531], [-1.517, 4.665, -8.874], [-0.008, 10.823, -8.78], [1.549, 4.684, -8.753], [-3.049, 6.732, -8.136], [0.014, 6.72, -8.121], [3.041, 6.716, -8.084], [-3.006, 4.853, -7.453], [-0.023, 4.855, -7.434], [3.043, 4.878, -7.342], [1.507, 9.072, -7.085], [0.023, 2.942, -7.084], [-1.518, 9.06, -7.09], [3.041, 8.094, -6.83], [0.003, 8.045, -6.805], [-3.033, 8.036, -6.799], [-1.52, 5.214, -6.256], [0.024, 11.347, -6.244], [1.503, 5.225, -6.237], [3.04, 7.636, -5.033], [-0.003, 7.617, -5.018], [-3.035, 7.612, -5.015], [-1.519, 4.751, -4.484], [0.0, 10.878, -4.484], [1.519, 4.751, -4.484], [-1.519, 9.885, -4.196], [0.0, 3.757, -4.196], [1.519, 9.885, -4.196], [-1.519, 7.976, -3.866], [0.0, 1.848, -3.866], [1.519, 7.976, -3.866], [-1.519, 6.085, -3.178], [0.0, 12.213, -3.178], [1.519, 6.085, -3.178], [3.038, 8.141, -2.462], [0.0, 8.141, -2.462], [-3.038, 8.141, -2.462], [3.038, 6.251, -1.775], [0.0, 6.251, -1.775], [-3.038, 6.251, -1.775], [3.038, 4.341, -1.445], [0.0, 4.341, -1.445], [-3.038, 4.341, -1.445], [-1.519, 3.348, -1.156], [0.0, 9.476, -1.156], [1.519, 3.348, -1.156], [-1.519, 6.604, -0.616], [0.0, 0.476, -0.616], [1.519, 6.604, -0.616], [-1.519, 2.88, 0.616], [0.0, 9.008, 0.616], [1.519, 2.88, 0.616], [-1.519, 6.136, 1.156], [0.0, 0.008, 1.156], [1.519, 6.136, 1.156], [3.038, 5.143, 1.445], [0.0, 5.143, 1.445], [-3.038, 5.143, 1.445], [-1.519, 9.361, 1.775], [0.0, 3.233, 1.775], [1.519, 9.361, 1.775], [-1.519, 7.471, 2.462], [0.0, 1.343, 2.462], [1.519, 7.471, 2.462], [-1.519, 3.399, 3.178], [0.0, 9.527, 3.178], [1.519, 3.399, 3.178], [3.038, 7.636, 3.866], [0.0, 7.636, 3.866], [-3.038, 7.636, 3.866], [3.038, 5.727, 4.196], [0.0, 5.727, 4.196], [-3.038, 5.727, 4.196], [-1.519, 4.734, 4.484], [0.0, 10.861, 4.484], [1.519, 4.734, 4.484], [-1.519, 7.986, 5.036], [-0.0, 1.832, 5.046], [1.522, 7.99, 5.039], [-1.528, 4.245, 6.239], [0.01, 10.394, 6.274], [1.531, 4.24, 6.231], [-1.517, 7.548, 6.816], [1.528, 7.552, 6.818], [0.004, 1.379, 6.829], [0.008, 6.527, 7.085], [3.033, 6.514, 7.146], [-3.024, 6.522, 7.152], [0.006, 4.581, 7.347], [-3.03, 4.591, 7.425], [3.04, 4.571, 7.404], [0.012, 2.748, 8.093], [1.576, 8.865, 8.169], [-1.551, 8.87, 8.137], [-1.508, 4.798, 8.767], [1.532, 4.792, 8.75], [0.046, 10.897, 8.914], [1.511, 2.953, 9.582], [-1.459, 2.946, 9.564], [0.037, 9.135, 9.758], [0.026, 7.236, 9.729], [-1.481, 6.237, 9.874], [1.551, 6.255, 9.812], [3.137, 7.17, 9.895], [-3.063, 7.177, 9.955], [4.585, 6.105, 10.236], [-0.0, 3.307, 10.688], [1.646, 9.238, 10.935], [-1.544, 9.308, 10.83], [-1.597, 5.813, 11.634], [1.645, 5.869, 11.581], [0.008, 11.32, 11.861], [-2.079, 7.602, 12.725], [2.59, 4.487, 12.628], [-2.715, 4.561, 12.642], [1.917, 7.592, 12.708], [0.358, 3.074, 12.757], [-0.037, 7.792, 12.82], [-0.027, 1.551, 14.864], [-0.02, 4.646, 14.893], [-2.285, 9.239, 15.071], [-0.05, 7.741, 14.968], [-2.323, 6.146, 15.008], [2.252, 6.174, 15.002], [-2.345, 3.12, 14.972], [-0.045, 10.781, 15.194], [-0.034, 6.181, 17.354], [-0.031, 9.231, 17.393], [-4.595, 6.176, 17.394], [-0.034, 3.1, 17.325], [-2.322, 7.696, 17.363], [2.212, 4.646, 17.394], [2.253, 7.706, 17.348], [-2.276, 4.635, 17.384], [-2.309, 6.187, 19.705], [-2.316, 9.232, 19.704], [2.243, 6.178, 19.708], [-2.309, 3.103, 19.735], [-0.048, 1.585, 19.731], [-0.043, 4.645, 19.717], [-0.018, 7.703, 19.722], [-0.021, 10.778, 19.716]]}}], "notes_on_the_results": {"notes": ["in cell 1 the two interfaces together hold much more O than the semiconductor's formula gives, as the search could add and remove atoms; a real contact with less O to draw on could have another barrier", "at electron barriers under 0.31 eV the Fermi level is inside r²SCAN's own conduction band, whose electrons may hold the barrier up", "a negative interface energy may mean that the two crystals gain by reacting, or may come from where a free chemical potential was put in its range. The barrier is that of the arrangements found, and another search could give a different one", "the search could add or remove atoms at the chemical potentials given, as if from a reservoir, and the interface energy includes what that gained; had the two crystals been their only source, with pure elements left over, the same cells would give 0.92 J/m², or less if those elements reacted in turn", "the valence edge is the highest level on the k-mesh, without spin–orbit coupling, so the gap and the hole barrier may be a little over this method's converged values"]}, "run_times": ["structure search with the learned potential PET-MAD, 2 runs (170 to 237 atoms): 744 to 1,053 s each on 16 vCPUs (AMD EPYC).", "r²SCAN relaxation (170 atoms): 361 s on 16 vCPUs (AMD EPYC).", "r²SCAN single point (170 atoms): 1,628 s on 16 vCPUs (Intel Xeon)."]}